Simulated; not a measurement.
{"formula": "Mg4NiO5", "space_group": "C2/m", "property": "infrared spectrum", "method": {"name": "r²SCAN+U (U = 2.4 eV on Ni), from the harmonic vibrations at Γ and the Born charges, with those charges from Berry phases, and with the electronic permittivity in HSE06", "program": "dft", "known_error": "In our tests of r²SCAN on 200 measured infrared and Raman lines of 41 crystals, half of the frequencies were within 1.6% and nine in ten within 7%, soft ones worst, but no intensity was compared with a measurement; none of those tests was on a magnet."}, "notes": ["By symmetry, the optical modes are 8Ag + 4Bg, seen in Raman spectra alone; and 5Au + 10Bu, seen in infrared spectra alone.", "Only a few kinds of bond are examined in naming a mode's motion, so it may also stretch others.", "The lines are at their harmonic, transverse frequencies. Stability away from Γ wasn't calculated. Intensities are areas, averaged over directions and for a mole of the formula as it's written. A relative one has the largest as 100, and is null where symmetry forbids the line. Brackets give the direction of the field that is absorbed. Only the main shares of the kinetic energy are given.", "The remaining notes are on the crystal's structure and ground state.", "In our tests on oxides of divalent Mn or Ni, the gap in r²SCAN with a U was mostly too narrow, by up to 1.8 eV.", "r²SCAN+U can choose the wrong magnetic order, or give one to a crystal that really has none."], "caution": "Some of these results are doubtful; see the notes after them.", "values": {"infrared_active_lines": 15, "strongest_line_cm-1": 401, "its_intensity_km_per_mol": 1265, "total_intensity_km_per_mol": 5868, "highest_polar_longitudinal_frequency_cm-1": 701, "lines": [{"frequency_cm-1": 204, "symmetry": "Au (∥ b)", "relative_intensity": 0, "raman_active": false, "kinetic_energy": "Ni 65%, Mg 24%"}, {"frequency_cm-1": 237, "symmetry": "Bu (⊥ b)", "relative_intensity": 0, "raman_active": false, "kinetic_energy": "Ni 57%, Mg 33%"}, {"frequency_cm-1": 251, "symmetry": "Bg", "relative_intensity": null, "raman_active": true, "kinetic_energy": "Mg 78%, O 22%"}, {"frequency_cm-1": 261, "symmetry": "Bu (⊥ b)", "relative_intensity": 0, "raman_active": false, "kinetic_energy": "Ni 66%, Mg 28%"}, {"frequency_cm-1": 273, "symmetry": "Ag", "relative_intensity": null, "raman_active": true, "kinetic_energy": "Mg 87%"}, {"frequency_cm-1": 277, "symmetry": "Au (∥ b)", "relative_intensity": 0, "raman_active": false, "kinetic_energy": "Mg 88%"}, {"frequency_cm-1": 287, "symmetry": "Bg", "relative_intensity": null, "raman_active": true, "kinetic_energy": "Mg 99%"}, {"frequency_cm-1": 323, "symmetry": "Ag", "relative_intensity": null, "raman_active": true, "kinetic_energy": "Mg 95%"}, {"frequency_cm-1": 377, "symmetry": "Bu (⊥ b)", "relative_intensity": 22, "raman_active": false, "kinetic_energy": "Mg 69%, O 25%"}, {"frequency_cm-1": 381, "symmetry": "Au (∥ b)", "relative_intensity": 26, "raman_active": false, "kinetic_energy": "O 95%"}, {"frequency_cm-1": 386, "symmetry": "Bg", "relative_intensity": null, "raman_active": true, "kinetic_energy": "O 99%"}, {"frequency_cm-1": 387, "symmetry": "Bu (⊥ b)", "relative_intensity": 88, "raman_active": false, "kinetic_energy": "O 69%, Mg 22%"}, {"frequency_cm-1": 401, "symmetry": "Bu (⊥ b)", "relative_intensity": 100, "raman_active": false, "kinetic_energy": "O 59%, Mg 40%", "motion": "stretches Mg–O"}, {"frequency_cm-1": 404, "symmetry": "Au (∥ b)", "relative_intensity": 89, "raman_active": false, "kinetic_energy": "O 76%, Mg 20%", "motion": "stretches Mg–O"}, {"frequency_cm-1": 408, "symmetry": "Ag", "relative_intensity": null, "raman_active": true, "kinetic_energy": "Mg 64%, O 36%"}, {"frequency_cm-1": 413, "symmetry": "Au (∥ b)", "relative_intensity": 38, "raman_active": false, "kinetic_energy": "O 77%, Mg 23%", "motion": "stretches Mg–O"}, {"frequency_cm-1": 417, "symmetry": "Bu (⊥ b)", "relative_intensity": 66, "raman_active": false, "kinetic_energy": "O 55%, Mg 40%", "motion": "stretches Mg–O"}, {"frequency_cm-1": 422, "symmetry": "Bg", "relative_intensity": null, "raman_active": true, "kinetic_energy": "O 78%, Mg 22%", "motion": "stretches Mg–O"}, {"frequency_cm-1": 426, "symmetry": "Ag", "relative_intensity": null, "raman_active": true, "kinetic_energy": "O 76%, Mg 24%"}, {"frequency_cm-1": 431, "symmetry": "Bu (⊥ b)", "relative_intensity": 30, "raman_active": false, "kinetic_energy": "Mg 62%, O 36%", "motion": "stretches Mg–O"}, {"frequency_cm-1": 440, "symmetry": "Bu (⊥ b)", "relative_intensity": 3, "raman_active": false, "kinetic_energy": "O 88%"}, {"frequency_cm-1": 450, "symmetry": "Ag", "relative_intensity": null, "raman_active": true, "kinetic_energy": "O 78%, Mg 22%", "motion": "stretches Mg–O"}, {"frequency_cm-1": 488, "symmetry": "Ag", "relative_intensity": null, "raman_active": true, "kinetic_energy": "Mg 77%, O 23%"}, {"frequency_cm-1": 552, "symmetry": "Bu (⊥ b)", "relative_intensity": 0, "raman_active": false, "kinetic_energy": "O 99%", "motion": "stretches Mg–O"}, {"frequency_cm-1": 557, "symmetry": "Ag", "relative_intensity": null, "raman_active": true, "kinetic_energy": "O 94%"}, {"frequency_cm-1": 576, "symmetry": "Bu (⊥ b)", "relative_intensity": 0, "raman_active": false, "kinetic_energy": "O 85%"}, {"frequency_cm-1": 602, "symmetry": "Ag", "relative_intensity": null, "raman_active": true, "kinetic_energy": "O 74%, Mg 26%"}]}, "structure": {"cell": {"a": 9.839, "b": 2.972, "c": 7.266, "beta": 119.47}, "sites": [["Mg", "4i", 0.202, 0, 0.8004], ["Mg", "4i", 0.4017, 0, 0.6031], ["Ni", "2a", 0, 0, 0], ["O", "2c", 0, 0, 0.5], ["O", "4i", 0.2006, 0, 0.3014], ["O", "4i", 0.3985, 0, 0.1004]], "relaxed_in": "r²SCAN+U (U = 2.4 eV on Ni)", "starting_structure": "a calculated one from the Alexandria database"}, "ground_state": {"method": "r²SCAN+U", "program": "dft", "energy_above_hull_meV_per_atom": 6, "magnetic_order": "ferromagnetic", "kind_of_order_is_decided_in_this_method": false}, "notes_on_the_results": {"notes": ["The field's k-mesh was a little too coarse. So HSE06's response is corrected by half of the change that PBEsol+U shows from that mesh to a converged one, since HSE06's electronic permittivity changed by about that share in our tests. Uncorrected, the mean electronic permittivity is 3.28. In our tests HSE06's electronic permittivity was 5% below the measured one in MnO, and 7 to 25% below PBEsol+U's in four oxides.", "The second strongest line, at 404 cm⁻¹, is 89% as strong as the strongest, so a small error could make them change places.", "The Born charges, as means over directions and each element's atoms, are 2.04 for Mg, 1.85 for Ni and −2.00 for O.", "The remaining notes are on the crystal's structure and ground state.", "The magnetic order is undecided, since the lowest states are too close to rank with confidence.", "The gap depends on the order: in r²SCAN+U and on the same k-points, another state, with opposed spins and no net moment, has a gap that is 0.05 eV wider."]}, "run_times": {"this_property": ["r²SCAN+U finite-difference Γ-point phonons with their ground state (10 atoms, 108 k-points, spin-polarised): 4.2 min on 16 vCPUs (AMD EPYC).", "r²SCAN+U single point with Berry-phase polarisation, 21 runs (10 atoms, 8×8×8 k-mesh, spin-polarised): 33 to 69 s each on 16 vCPUs (AMD EPYC), summing to 17 min.", "HSE06 single point (10 atoms, 30 k-points, spin-polarised): 10 s on 16 vCPUs (AMD EPYC).", "HSE06 DFPT permittivity and Born charges with their ground state (10 atoms, 30 k-points, spin-polarised): 4.2 min on 16 vCPUs (AMD EPYC).", "PBEsol+U single point, 2 runs (10 atoms, spin-polarised): 9 s (108 k-points) and 11 s (432 k-points) on 4 vCPUs (AMD EPYC).", "PBEsol+U single point with band energies, 2 runs (10 atoms, 432 k-points, spin-polarised): 8 s (bands at 57 k-points) and 10 s (bands at 219 k-points) on 16 vCPUs (AMD EPYC).", "PBEsol+U single point with band energies (10 atoms, 432 k-points, bands at 15 k-points, spin-polarised): 18 s on 4 vCPUs (AMD EPYC).", "PBEsol+U DFPT permittivity and Born charges with their ground state (10 atoms, 30 k-points, spin-polarised): 40 s on 4 vCPUs (AMD EPYC).", "PBEsol+U DFPT permittivity and Born charges with their ground state (10 atoms, 108 k-points, 160-point k-mesh for the field's response in a reduced basis, 672-point k-mesh for the sum of the electric susceptibility, spin-polarised): 92 s on 16 vCPUs (AMD EPYC).", "Together these used 7.4 vCPU-hours."]}}